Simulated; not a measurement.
{"formula": "InSbTe2", "space_group": "P2_1/m", "property": "relaxed structure and formation energy", "method": {"name": "r²SCAN+rVV10", "program": "dft", "known_error": "On layered crystals in our tests, it missed measured formation enthalpies by 0.08 eV per atom and volumes by 1.9% on average. Its competing phases and elements may have used any of our builds. Put on one zero, their energies agreed within 0.13 meV per atom in nine of ten, but about one magnetic run in fifty ended in another state."}, "notes": ["A learned potential took the relaxation's first steps, and DFT finished it. No distortion of lower symmetry was looked for, except any that an order of spins or orbitals brings, so the crystal may be unstable against one.", "The values with spin–orbit coupling rest on a further run, with no atom moved. All the others leave it out.", "The hull is built from a list of measured and predicted phases of these elements, in the same method. Most of those were relaxed by a learned potential and then loosely by DFT, which in a few left the potential's cell as it was.", "The states at the Fermi level are averaged over about 0.1 eV.", "A label such as Te1 counts that element's sites, in the structure's order.", "The formation energy is relative to fcc In, rhombohedral Sb and trigonal Te."], "values": {"formation_energy_eV_per_atom": -0.181, "energy_above_hull_meV_per_atom": 108, "cohesive_energy_eV_per_atom": 2.79, "band_gap_eV": 0.0, "states_at_fermi_level_per_eV_per_atom": 0.14, "unenhanced_sommerfeld_coefficient_mJ_per_K2_per_mol_of_atoms": 0.32, "density_g_per_cm3": 6.52, "volume_Å3_per_atom": 31.31, "magnetic_order": "none", "formation_energy_with_spin_orbit_eV_per_atom": -0.177, "band_gap_with_spin_orbit_eV": 0.0, "states_at_fermi_level_with_spin_orbit_per_eV_per_atom": 0.14, "dimensions_of_bonding": 2, "is_polar": false, "nearest_neighbours_Å": {"Sb–Te": 2.83, "In–Te": 3.11}, "neighbours": {"In": "5 Te (1 at 3.11 and 4 at 3.15 Å) [InTe₅ square pyramid]", "Sb": "6 Te (1 at 2.83, 4 at 3.16 and 1 at 3.37 Å) [SbTe₆ octahedron, uneven bonds, angles 86 to 94°]", "Te1": "1 In at 3.11 Å and 5 Sb (4 at 3.16 and 1 at 3.37 Å)", "Te2": "1 Sb at 2.83 Å and 4 In at 3.15 Å"}, "shortest_distances_of_other_pairs_Å": {"In–In": 3.94}, "lowest_mixture_of_other_formulas": [{"formula": "In2Te3", "space_group": "Cc", "share_of_atoms": 0.625, "formation_energy_eV_per_atom": -0.42, "structure_is_from": "our own calculations"}, {"formula": "Sb8Te9", "space_group": "R-3m", "share_of_atoms": 0.236, "formation_energy_eV_per_atom": -0.115}, {"formula": "Sb", "share_of_atoms": 0.139}], "energy_above_that_mixture_meV_per_atom": 108}, "structure": {"cell": {"a": 4.458, "b": 4.457, "c": 12.799, "beta": 99.96}, "sites": [["In", "2e", 0.0658, 0.25, 0.1288], ["Sb", "2e", 0.3209, 0.25, 0.6427], ["Te", "2e", 0.1882, 0.25, 0.3755], ["Te", "2e", 0.4322, 0.25, 0.8671]], "relaxed_in": "r²SCAN+rVV10", "before_relaxation": {"source": "a calculated one from the Alexandria database", "space_group": "P2_1/m", "cell": {"a": 4.477, "b": 4.539, "c": 12.897, "beta": 99.82}, "sites": [["In", "2e", 0.0658, 0.25, 0.1249], ["Sb", "2e", 0.3216, 0.25, 0.6417], ["Te", "2e", 0.1901, 0.25, 0.3764], ["Te", "2e", 0.4308, 0.25, 0.8674]]}}, "notes_on_the_results": {"notes": ["The crystal's structure is within 0.1 Å of space group Cmcm.", "Through its 5 Te, In shares edges with 4 In and 4 Sb, and corners with 4 In (In–Te–In 178°) and 1 Sb. Through its 6 Te, Sb shares edges with 4 In and 8 Sb, and corners with 1 In and 4 Sb (Sb–Te–Sb 172°).", "The strongest bonds, judged by their lengths, form layers, and the shortest contact between those is In–In at 3.94 Å.", "Another structure of this formula, one built by analogy with a form of TlSbTe₂, in space group R-3m, lies 20 meV per atom below the crystal. That structure has a formation energy of −0.201 eV per atom and 31.3 Å³ per atom, and is listed with 4 atoms in its primitive cell. On its own mesh of k-points, that structure's gap is zero in r²SCAN+rVV10.", "No moments survive from a start with parallel spins.", "Its electrons could fill whole bands, but these overlap the next by at least 0.78 eV."]}, "run_times": {"relaxation_and_ground_state": ["The learned potential PET-MAD, first guess at the structure, which DFT may not use (8 atoms): 11 s on 4 vCPUs (Intel Xeon).", "r²SCAN+rVV10 single point, 2 runs (8 atoms): 12 s (40 k-points, spin-polarised) and 12 s (140 k-points, light settings) on 4 vCPUs (AMD EPYC).", "r²SCAN+rVV10 single point (8 atoms, 140 k-points, spin-polarised, light settings): 6 s on 16 vCPUs (AMD EPYC).", "r²SCAN+rVV10 relaxation, 2 runs (8 atoms): 29 s (168 k-points, 10 steps) and 31 s (378 k-points, 8 steps) on 16 vCPUs (AMD EPYC).", "r²SCAN+rVV10 single point with band energies (8 atoms, 168 k-points, bands at 270 k-points): 19 s on 16 vCPUs (AMD EPYC).", "r²SCAN+rVV10 single point with density of states (8 atoms, 98 k-points, 784-point k-mesh for the density of states): 10 s on 16 vCPUs (AMD EPYC).", "r²SCAN+rVV10+SOC single point with density of states (8 atoms, 98 k-points, 784-point k-mesh for the density of states): 41 s on 16 vCPUs (AMD EPYC).", "Together these used 39 vCPU-minutes."]}}